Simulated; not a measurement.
{"formula": "Ba2AuZn2", "space_group": "C2/m", "property": "Mössbauer parameters", "of": {"nucleus": "197Au"}, "method": {"name": "r²SCAN", "program": "dft", "known_error": "Those of linear gold(I) were 11 to 38% too small, and those of square-planar gold(III) up to 1.9 mm/s off, most of all where the measured one is near zero."}, "notes": ["Spin–orbit coupling is left out, which can move the gradients at and beside Au. In our tests it moved some heavy elements' by next to nothing, and Bi's in Bi₂Se₃ by over half.", "The line was fitted to shifts from −1.47 to +2.45 mm/s, so one outside that range may be further off."], "values": {"sites": {"Au": {"isomer_shift_mm_per_s": null, "quadrupole_splitting_mm_per_s": 2.98, "Vzz_1e21_V_per_m2": 27.9, "asymmetry": 0.2, "Vzz_axis": "at 87° to its shortest bond (to Zn)"}}}, "structure": {"cell": {"a": 12.067, "b": 4.588, "c": 12.373, "beta": 115.4}, "sites": [["Ba", "4i", 0.0946, 0, 0.3893], ["Ba", "4i", 0.2973, 0, 0.8587], ["Au", "4i", 0.4291, 0, 0.18], ["Zn", "4i", 0.0389, 0, 0.9157], ["Zn", "4i", 0.3911, 0, 0.384]], "relaxed_in": "r²SCAN", "starting_structure": "a calculated one from the Alexandria database"}, "ground_state": {"method": "r²SCAN", "program": "dft", "energy_above_hull_meV_per_atom": 39, "magnetic_order": "none"}, "notes_on_the_results": {"notes": ["The parameters are for atoms at rest. Velocities are for the γ ray of 77.3 keV. The splitting has the sign of eQVzz, for the ground level's tabulated quadrupole moment Q of +547 mb (Stone, IAEA, INDC(NDS)-0833, 2021).", "At Au the isomer shift comes out as +5.94 mm/s.", "By Löwdin's projections in the DFT code, Au's d orbitals hold 9.73 electrons, and dxy + dx²−y² − (dxz + dyz)/2 − dz² is −0.01, with z along the axis of Vzz. These counts move charge from anions to cations, so they compare only between sites with like neighbours, and to about 0.03 electron. A positive imbalance makes Vzz more positive, but uneven p orbitals, which aren't counted, often outweigh it.", "The isomer shift is against a source in Pt, from the density at the nucleus by a straight line that is fitted to the measured shifts of 12 sites. It misses those by nearly a fifth of their range, so the shift isn't given as a value."]}, "run_times": {"this_property": ["r²SCAN single point with electric field gradients (10 atoms, 1,512 k-points): 72 s on 16 vCPUs (Intel Xeon).", "r²SCAN single point with electric field gradients on a coarser k-mesh as a check (10 atoms, 675 k-points): 70 s on 4 vCPUs (Intel Xeon).", "r²SCAN single point (10 atoms, 384 k-points): 24 s on 16 vCPUs (AMD EPYC).", "Together these used 30 vCPU-minutes."]}}